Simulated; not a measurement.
{"series": "The Σ89 (13 3 0)[001] symmetric tilt boundary in bcc crystals", "what_changes": "the crystal", "about": "These values are gathered from the members' own records, and the series may have further members that aren't given here. A pair of members is compared in the methods that have both. The methods disagree on it if two put it in opposite orders, each by more than any stated margin, and it's otherwise too close to tell if one is within that margin. Signs are counted likewise. A percentage is null where the mean size is within the margin. Agreement between methods doesn't show that they're right.", "quantities": [{"quantity": "the boundary's energy, in J/m²", "methods_and_checks": ["DFT at 0 K in the DFT code, on the lowest form that a search with potentials found, but for any that was set aside. r²SCAN relaxed it, and PBEsol and RPBE are single points, scaled to their own bulk volumes. The parted faces keep the boundary's repeat, with no larger reconstruction, and may keep part of the boundary. This sort missed its lab check, of clean boundaries in metals. The median of three of our higher-energy boundaries stood for a polycrystal. The energies were measured hot, and ours are at 0 K. Works of separation are unchecked."], "members": [{"member": "Mo", "r²SCAN": 2.108, "PBEsol": 2.057, "RPBE": 1.887}, {"member": "W", "r²SCAN": 2.684, "PBEsol": 2.559, "RPBE": 2.385}], "agreement": {"margin": 0.02, "all methods": {"on_each_member's_sign": {"agree": 2, "disagree": 0}, "on_each_pair's_order": {"agree": 1, "disagree": 0}}, "PBEsol against r²SCAN": {"on_each_member's_sign": {"agree": 2, "disagree": 0}, "on_each_pair's_order": {"agree": 1, "disagree": 0}, "mean_difference": -0.088, "mean_absolute_difference_as_percent_of_the_mean_size": 3.7, "mean_absolute_difference_in_changes_between_members_as_percent_of_their_mean_size": 12.8}, "RPBE against r²SCAN": {"on_each_member's_sign": {"agree": 2, "disagree": 0}, "on_each_pair's_order": {"agree": 1, "disagree": 0}, "mean_difference": -0.26, "mean_absolute_difference_as_percent_of_the_mean_size": 10.9, "mean_absolute_difference_in_changes_between_members_as_percent_of_their_mean_size": 13.5}}}, {"quantity": "the work of separation, in J/m²", "methods_and_checks": ["DFT at 0 K in the DFT code, on the lowest form that a search with potentials found, but for any that was set aside. r²SCAN relaxed it, and PBEsol and RPBE are single points, scaled to their own bulk volumes. The parted faces keep the boundary's repeat, with no larger reconstruction, and may keep part of the boundary. This sort missed its lab check, of clean boundaries in metals. The median of three of our higher-energy boundaries stood for a polycrystal. The energies were measured hot, and ours are at 0 K. Works of separation are unchecked."], "members": [{"member": "Mo", "r²SCAN": 4.71, "PBEsol": 4.98, "RPBE": 4.04}, {"member": "W", "r²SCAN": 5.71, "PBEsol": 5.85, "RPBE": 4.95}], "agreement": {"margin": 0.04, "all methods": {"on_each_member's_sign": {"agree": 2, "disagree": 0}, "on_each_pair's_order": {"agree": 1, "disagree": 0}}, "PBEsol against r²SCAN": {"on_each_member's_sign": {"agree": 2, "disagree": 0}, "on_each_pair's_order": {"agree": 1, "disagree": 0}, "mean_difference": 0.205, "mean_absolute_difference_as_percent_of_the_mean_size": 3.9, "mean_absolute_difference_in_changes_between_members_as_percent_of_their_mean_size": 13.0}, "RPBE against r²SCAN": {"on_each_member's_sign": {"agree": 2, "disagree": 0}, "on_each_pair's_order": {"agree": 1, "disagree": 0}, "mean_difference": -0.715, "mean_absolute_difference_as_percent_of_the_mean_size": 13.7, "mean_absolute_difference_in_changes_between_members_as_percent_of_their_mean_size": 9.0}}}, {"quantity": "the excess volume, in Å³/Å²", "methods_and_checks": ["DFT at 0 K in the DFT code, on the lowest form that a search with potentials found, but for any that was set aside. r²SCAN relaxed it, and PBEsol and RPBE are single points, scaled to their own bulk volumes. The parted faces keep the boundary's repeat, with no larger reconstruction, and may keep part of the boundary. This sort missed its lab check, of clean boundaries in metals. The median of three of our higher-energy boundaries stood for a polycrystal. The energies were measured hot, and ours are at 0 K. Works of separation are unchecked."], "members": [{"member": "Mo", "r²SCAN": 0.24}, {"member": "W", "r²SCAN": 0.3}]}]}